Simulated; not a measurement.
{"formula": "C12H12N2O2S2", "space_group": "P-1", "property": "refractive index and optical absorption", "method": {"name": "r²SCAN+rVV10 by independent particles, moved to HSE06's gap, without excitons, local fields, phonons or spin–orbit coupling", "program": "dft", "known_error": "In our tests on three crystals of molecules or rare-gas atoms the refractive index was 6 to 9% too high, partly because their relaxed cells are denser than the measured ones."}, "notes": ["Local fields, which are strong in a molecule or a molecular ion, would lower the index most along its bonds, and can halve the birefringence, though they hardly changed a carbonate's.", "The onsets rest on HSE06's gap, which is too narrow in such crystals, and leave out excitons, which lower a real edge and so take back much of that error, or reverse it. In our two tests, that gap lay 0.3 and 0.4 eV above the measured edge of absorption.", "Coordinates of k are in the reciprocal axes of the conventional cell.", "The remaining notes are on the crystal's structure and ground state.", "In a crystal of molecules, the gap in r²SCAN+rVV10 was typically 35 to 45% narrower than by G₀W₀ in our tests."], "values": {"refractive_index_at_long_wavelengths": 1.85, "electronic_permittivity": 3.41, "refractive_index_at_589_nm": 1.91, "refractive_index_at_589_nm_by_polarisation": {"at 21° from b": 1.59, "at 24° from a": 1.93, "at 31° from c": 2.15}, "birefringence_at_long_wavelengths": 0.476, "birefringence_at_589_nm": 0.561, "abbe_number": 18, "onset_of_direct_absorption_at_1_per_μm_eV": 4.13, "onset_above_band_gap_eV": 0.0, "onset_of_direct_absorption_at_10_per_μm_eV": 4.13, "direct_absorption_at_589_nm_per_μm": 0, "efficiency_of_an_ideal_solar_cell_0.5_μm_thick_by_direct_absorption_percent": 0.0}, "structure": {"cell": {"a": 6.495, "b": 7.557, "c": 12.258, "alpha": 98.07, "beta": 97.32, "gamma": 97.29}, "sites": [["C", "2i", 0.0289, 0.0123, 0.1814], ["C", "2i", 0.0838, 0.2063, 0.466], ["C", "2i", 0.0989, 0.0843, 0.2933], ["C", "2i", 0.1719, 0.948, 0.1167], ["C", "2i", 0.1737, 0.3398, 0.6916], ["C", "2i", 0.2017, 0.4507, 0.1002], ["C", "2i", 0.3124, 0.0923, 0.337], ["C", "2i", 0.3152, 0.5192, 0.6965], ["C", "2i", 0.3094, 0.5037, 0.2214], ["C", "2i", 0.3833, 0.957, 0.161], ["C", "2i", 0.4741, 0.6399, 0.8888], ["C", "2i", 0.4567, 0.0307, 0.2716], ["H", "2i", 0.0499, 0.3666, 0.0924], ["H", "2i", 0.1342, 0.9912, 0.853], ["H", "2i", 0.0961, 0.3425, 0.7657], ["H", "2i", 0.1218, 0.8909, 0.03], ["H", "2i", 0.1881, 0.5686, 0.0593], ["H", "2i", 0.2246, 0.6309, 0.7076], ["H", "2i", 0.2331, 0.4272, 0.2787], ["H", "2i", 0.2616, 0.2255, 0.6893], ["H", "2i", 0.3173, 0.6483, 0.2509], ["H", "2i", 0.3819, 0.5242, 0.6193], ["H", "2i", 0.3785, 0.9556, 0.6943], ["H", "2i", 0.4897, 0.9067, 0.1069], ["O", "2i", 0.3251, 0.7067, 0.9177], ["O", "2i", 0.3409, 0.3466, 0.0436], ["N", "2i", 0.0249, 0.8503, 0.6319], ["N", "2i", 0.4845, 0.5446, 0.788], ["S", "2i", 0.0377, 0.7076, 0.4245], ["S", "2i", 0.3525, 0.1858, 0.4771]], "relaxed_in": "r²SCAN+rVV10", "starting_structure": "a measured one from the Crystallography Open Database"}, "ground_state": {"method": "r²SCAN+rVV10", "program": "dft", "energy_above_hull_meV_per_atom": 200, "magnetic_order": "none"}, "notes_on_the_results": {"notes": ["Every transition is moved up by 0.72 eV, which makes the least direct gap 4.13 eV, as in HSE06. That is also its band gap.", "The transition across r²SCAN+rVV10's least direct gap, at the zone-boundary point k = (−0.5, 0.5, 0.5), is allowed: its Kane energy 2|p|²/m is 1.97 eV, as a mean over polarisations.", "Some polarisation reaches 1 per μm at 4.13 eV, and at 4.79 eV all of them do, a spread of 0.67 eV. The first polarisation lies at 33° from c and the last along b, 75° apart.", "Up to 11 eV, the mean ε₂, smoothed by 0.1 eV, has 6 peaks, of which the lowest in energy and the most prominent are 4.3 at 4.2 eV, 3.2 at 4.9 eV, 2.2 at 5.6 eV and 2.3 at 7.1 eV.", "The remaining notes are on the crystal's structure and ground state.", "Its volume ends 7% smaller than in the measured structure from which it began. The calculation leaves out thermal and zero-point expansion."]}, "run_times": {"this_property": ["HSE06 single point with band energies (60 atoms, 12 k-points, bands at 6 k-points): 20 s on 16 vCPUs (AMD EPYC).", "r²SCAN+rVV10 single point with independent-particle optics (60 atoms, 36 k-points, 18-point k-mesh for the optics, 237 bands, k·p interpolation between the k-points): 79 s on 16 vCPUs (Intel Xeon).", "r²SCAN+rVV10 single point with independent-particle optics (60 atoms, 36 k-points, 1 k-point for the optics, 84 empty bands): 36 s on 16 vCPUs (Intel Xeon).", "Together these used 36 vCPU-minutes."]}}